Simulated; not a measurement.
{"material": "Ir(111) on Bi₂O₃(−101) (bismite structure)", "family": "metal films on oxides and halides", "design": {"metal": "Ir(111)", "substrate": "Bi2O3(-101)"}, "interface": "Ir(111) on Bi₂O₃(−101) (bismite structure)", "metal_structure": "fcc", "model": "A clean film on a clean face, at 0 K. It is strained to a common cell with at least six of its atoms to a layer, and never to a smaller one or a multiple of that, even where the two lattices match, so it usually meets the face at many different sites. The work of adhesion is the work to part them, or twice the metal's surface energy if that is less. The contact angle follows from it by the Young–Dupré equation.", "method": "r²SCAN+rVV10 with PAW at 450 eV, in the DFT code. The learned potential PET-MAD searched for the face's reconstruction and the film's placing, and DFT relaxed the lowest that it found, with the ceramic's lower half held and the film's outer layers rigid. There is no dipole correction. Each material's crystal and surface energy, and an insulator's band edges, were calculated once beforehand, and aren't among this design's timed runs.", "check_against_measurements": {"summary": "The work of adhesion was compared with published wetting, mostly read at second hand (Harding 1970, Ogino 1973, Li 1992, Gladkikh 2015, and others). Nearly all is of liquid drops, whose works were divided by 0.78, the median ratio of the liquids' measured tensions to the calculated surface energies. On 46 pairs, changes were 0.73 J/m² off, against 0.84 for predicting none, but changes of substrate alone were no better than predicting none, and Fe, Co and Ni on silica came out about 1 J/m² too low. So the least change is supported only for a change of metal. A single contact angle, fitted to all pairs, does better, at 0.60. Pairs that reacted in the laboratory were left out, though some are allowed here, such as Ti on MgO. The angle was not scored, and the height and the barrier are unchecked. Three pairs that were found later, on Y₂O₃ and BaTiO₃, were missed by 0.4 to 0.6 J/m², and leave those figures nearly as they are. Only 16 of the listed crystals were compared, so the rest are unchecked, as are films of Sb, Bi and compounds.", "properties": {"work of adhesion": {"bar": "missed, with an error in a change of 0.73 J/m² where at most 0.45 was allowed, and 73% of signs right where 80% were needed", "least_change_taken_as_resolved": "0.8 J/m²"}}, "failed": {"a work of adhesion's change between two substrates": "an error in a change of 0.68 J/m², against a bar of 0.45 and 0.60 for predicting no change"}}, "known_limit": "The work to part is the strained film's, while the metal's surface energy is the unstrained one. The contact angle, the cap on the work of adhesion and any interface energy therefore mix the two, and may be biased where the strain changes the film's area by over 5%, as it does in this cell. The size of that bias wasn't calculated.", "warnings": ["There is no spin–orbit coupling, which weakens the bonds of metallic bismuth, and lowers the conduction edge of a compound of lead or bismuth."], "work_of_adhesion_J_per_m2": 1.15, "work_to_part_J_per_m2": 1.15, "work_to_part_before_sides_relax_J_per_m2": 2.11, "work_to_part_by_PET_MAD_J_per_m2": 0.58, "given_back_as_sides_relax_J_per_m2": {"film": 0.06, "ceramic": 0.9}, "contact_angle_degrees": 127, "metal_surface_energy_J_per_m2": 2.91, "ceramic_surface_energy_mean_of_both_faces_J_per_m2": 0.58, "first_layer_above_highest_ceramic_atom_angstrom": 2.03, "first_layer_to_nearest_ceramic_atom": {"Ir–O": {"least_angstrom": 1.98, "mean_angstrom": 3.23, "film_atoms": 18, "film_atoms_near_the_least": 3, "near_means_within_angstrom": 0.35}, "Ir–Bi": {"least_angstrom": 2.7, "mean_angstrom": 3.16, "film_atoms": 18, "film_atoms_near_the_least": 8, "near_means_within_angstrom": 0.35}}, "in_the_top_angstrom_of_a_cell_of_the_bare_face": "4 Bi and 5 O", "area_angstrom2": 121.0, "film_principal_strains": [0.0635, -0.0068], "angle_as_laid_between_film_shortest_in_plane_bond_and_face_shortest_repeat_degrees": 28.3, "k_mesh": [3, 2, 1], "electron_barrier_with_HSE06_edges_eV": 1.93, "ceramic_HSE06_gap_on_its_mesh_eV": 3.32, "barrier_range_over_the_middle_atoms_eV": 0.69, "barrier_definition": "The bulk's HSE06 conduction edge, lined up on the electrostatic potential at the slab's middle atoms, less the slab's r²SCAN+rVV10 Fermi level. The range is the span of those atoms' line-ups. That span is between single sites of a thin, relaxed slab, and isn't the mean's error. In 173 test designs the innermost atoms alone moved the mean by at most about 0.25 eV.", "bulk_HSE06_and_r2SCAN_edges_seconds_on_16_CPUs": 382, "crystals": ["Bi₂O₃ is indexed in P21/c, with a = 5.855 Å, b = 8.078 Å, c = 7.450 Å, β = 112.7°, as DFT relaxed it. It started from the Crystallography Open Database's entry 1526458, which PET-MAD relaxed first."], "structure_relaxed_by_PET_MAD": {"cell_angstrom": [[0.0, 8.078, 0.0], [-14.983, 0.0, 0.0], [0.0, 0.0, 28.961]], "elements": ["O", "O", "O", "O", "Bi", "Bi", "Bi", "Bi", "O", "O", "O", "O", "Bi", "Bi", "Bi", "Bi", "O", "O", "O", "O", "O", "O", "O", "O", "Bi", "Bi", "Bi", "Bi", "O", "O", "O", "O", "Bi", "Bi", "Bi", "Bi", "O", "O", "O", "O", "O", "O", "O", "O", "Bi", "Bi", "Bi", "Bi", "O", "O", "O", "O", "Bi", "Bi", "Bi", "Bi", "O", "O", "O", "O", "O", "O", "O", "O", "Bi", "Bi", "Bi", "Bi", "O", "O", "O", "O", "Bi", "Bi", "Bi", "Bi", "O", "O", "O", "O", "Ir", "Ir", "Ir", "Ir", "Ir", "Ir", "Ir", "Ir", "Ir", "Ir", "Ir", "Ir", "Ir", "Ir", "Ir", "Ir", "Ir", "Ir", "Ir", "Ir", "Ir", "Ir", "Ir", "Ir", "Ir", "Ir", "Ir", "Ir", "Ir", "Ir", "Ir", "Ir", "Ir", "Ir", "Ir", "Ir", "Ir", "Ir", "Ir", "Ir", "Ir", "Ir", "Ir", "Ir", "Ir", "Ir", "Ir", "Ir", "Ir", "Ir", "Ir", "Ir", "Ir", "Ir", "Ir", "Ir", "Ir", "Ir", "Ir", "Ir", "Ir", "Ir", "Ir", "Ir", "Ir", "Ir", "Ir", "Ir", "Ir", "Ir", "Ir", "Ir"], "positions_angstrom": [[-3.788, 2.321, 5.659], [-11.28, 2.321, 5.659], [-0.825, 3.661, 6.012], [-8.316, 3.661, 6.012], [-6.214, 2.805, 5.5], [-13.706, 2.805, 5.5], [-3.114, 0.269, 5.749], [-10.606, 0.269, 5.749], [-5.379, 4.674, 5.866], [-12.871, 4.674, 5.866], [-0.854, 0.761, 6.08], [-8.346, 0.761, 6.08], [-2.949, 4.333, 5.652], [-10.44, 4.333, 5.652], [-7.282, 6.964, 5.895], [-14.774, 6.964, 5.895], [-5.329, 7.916, 6.366], [-12.821, 7.916, 6.366], [-1.972, 6.319, 6.51], [-9.464, 6.319, 6.51], [-6.381, 2.402, 7.571], [-13.873, 2.402, 7.571], [-3.147, 0.461, 7.842], [-10.638, 0.461, 7.842], [-1.123, 2.328, 7.797], [-8.614, 2.328, 7.797], [-5.659, 4.733, 8.411], [-13.15, 4.733, 8.411], [-7.144, 6.73, 7.961], [-14.635, 6.73, 7.961], [-2.994, 4.21, 7.813], [-10.485, 4.21, 7.813], [-5.216, 0.233, 8.463], [-12.707, 0.233, 8.463], [-1.9, 5.94, 8.602], [-9.391, 5.94, 8.602], [-0.283, 4.432, 9.211], [-7.775, 4.432, 9.211], [-4.551, 6.463, 9.43], [-12.043, 6.463, 9.43], [-0.961, 1.84, 10.376], [-8.647, 1.76, 10.539], [-5.108, 3.888, 10.507], [-12.789, 3.916, 10.484], [-3.733, 2.323, 11.264], [-10.845, 1.887, 11.187], [-0.272, 8.015, 11.413], [-7.892, 7.895, 11.356], [-2.672, 4.082, 12.058], [-10.054, 3.821, 11.85], [-5.874, 1.593, 11.878], [-13.532, 1.599, 11.86], [0.106, 3.486, 11.271], [-7.402, 3.499, 11.374], [-4.482, 5.828, 11.813], [-11.836, 5.546, 11.634], [-2.309, 7.464, 12.076], [-9.994, 7.843, 11.885], [-6.785, 5.835, 12.044], [-14.041, 5.989, 12.194], [-3.45, 1.911, 13.481], [-11.036, 1.791, 13.332], [-0.315, 0.497, 13.492], [-7.78, 0.221, 13.435], [-5.841, 1.132, 13.995], [-13.308, 1.461, 13.983], [-2.858, 3.88, 14.276], [-10.107, 3.806, 14.113], [-4.757, 7.418, 13.636], [-12.423, 7.54, 13.937], [-0.713, 3.352, 14.88], [-7.825, 3.483, 13.749], [-2.432, 7.972, 14.122], [-10.008, 7.844, 14.134], [-6.86, 5.369, 14.201], [-13.775, 5.816, 14.318], [-5.016, 4.402, 13.519], [-12.237, 4.428, 13.539], [-1.109, 6.141, 14.877], [-9.414, 5.819, 13.786], [-3.369, 10.26, 16.941], [-15.75, 8.863, 16.967], [-8.31, 10.247, 16.965], [-5.826, 8.92, 16.946], [-3.333, 7.588, 16.954], [-15.954, 6.21, 16.844], [-13.276, 10.222, 16.925], [-10.783, 8.893, 16.957], [-8.291, 7.567, 16.971], [-5.817, 6.216, 16.952], [-3.437, 12.949, 16.945], [-15.718, 11.52, 16.828], [-13.23, 7.565, 16.955], [-10.789, 6.214, 16.98], [-8.281, 12.948, 16.986], [-5.805, 11.588, 16.964], [-13.216, 12.934, 16.956], [-10.75, 11.602, 16.931], [-4.146, 11.595, 19.124], [-16.638, 10.266, 19.072], [-9.152, 11.596, 19.124], [-6.673, 10.256, 19.121], [-4.156, 8.905, 19.128], [-16.635, 7.537, 19.094], [-14.168, 11.593, 19.071], [-11.65, 10.255, 19.098], [-9.138, 8.909, 19.121], [-6.647, 7.567, 19.117], [-4.156, 6.224, 19.105], [-16.612, 12.921, 19.036], [-14.121, 8.893, 19.111], [-11.641, 7.548, 19.132], [-9.155, 6.215, 19.124], [-6.642, 12.944, 19.124], [-14.214, 6.208, 19.054], [-11.658, 12.925, 19.116], [-5.022, 12.943, 21.247], [-2.524, 11.596, 21.247], [-10.016, 12.943, 21.247], [-7.519, 11.596, 21.247], [-5.022, 10.25, 21.247], [-2.524, 8.904, 21.247], [-15.01, 12.943, 21.247], [-12.513, 11.596, 21.247], [-10.016, 10.25, 21.247], [-7.519, 8.904, 21.247], [-5.022, 7.557, 21.247], [-2.524, 6.211, 21.247], [-15.01, 10.25, 21.247], [-12.513, 8.904, 21.247], [-10.016, 7.557, 21.247], [-7.519, 6.211, 21.247], [-15.01, 7.557, 21.247], [-12.513, 6.211, 21.247], [-3.357, 10.25, 23.461], [-15.843, 8.904, 23.461], [-8.351, 10.25, 23.461], [-5.854, 8.904, 23.461], [-3.357, 7.557, 23.461], [-15.843, 6.211, 23.461], [-13.345, 10.25, 23.461], [-10.848, 8.904, 23.461], [-8.351, 7.557, 23.461], [-5.854, 6.211, 23.461], [-3.357, 12.943, 23.461], [-15.843, 11.596, 23.461], [-13.345, 7.557, 23.461], [-10.848, 6.211, 23.461], [-8.351, 12.943, 23.461], [-5.854, 11.596, 23.461], [-13.345, 12.943, 23.461], [-10.848, 11.596, 23.461]]}, "structure_relaxed_by_DFT": {"cell_angstrom": [[0.0, 8.078, 0.0], [-14.983, 0.0, 0.0], [0.0, 0.0, 28.961]], "elements": ["O", "O", "O", "O", "Bi", "Bi", "Bi", "Bi", "O", "O", "O", "O", "Bi", "Bi", "Bi", "Bi", "O", "O", "O", "O", "O", "O", "O", "O", "Bi", "Bi", "Bi", "Bi", "O", "O", "O", "O", "Bi", "Bi", "Bi", "Bi", "O", "O", "O", "O", "O", "O", "O", "O", "Bi", "Bi", "Bi", "Bi", "O", "O", "O", "O", "Bi", "Bi", "Bi", "Bi", "O", "O", "O", "O", "O", "O", "O", "O", "Bi", "Bi", "Bi", "Bi", "O", "O", "O", "O", "Bi", "Bi", "Bi", "Bi", "O", "O", "O", "O", "Ir", "Ir", "Ir", "Ir", "Ir", "Ir", "Ir", "Ir", "Ir", "Ir", "Ir", "Ir", "Ir", "Ir", "Ir", "Ir", "Ir", "Ir", "Ir", "Ir", "Ir", "Ir", "Ir", "Ir", "Ir", "Ir", "Ir", "Ir", "Ir", "Ir", "Ir", "Ir", "Ir", "Ir", "Ir", "Ir", "Ir", "Ir", "Ir", "Ir", "Ir", "Ir", "Ir", "Ir", "Ir", "Ir", "Ir", "Ir", "Ir", "Ir", "Ir", "Ir", "Ir", "Ir", "Ir", "Ir", "Ir", "Ir", "Ir", "Ir", "Ir", "Ir", "Ir", "Ir", "Ir", "Ir", "Ir", "Ir", "Ir", "Ir", "Ir", "Ir"], "positions_angstrom": [[-3.788, 2.321, 5.659], [-11.28, 2.321, 5.659], [-0.825, 3.661, 6.012], [-8.316, 3.661, 6.012], [-6.214, 2.805, 5.5], [-13.706, 2.805, 5.5], [-3.114, 0.269, 5.749], [-10.606, 0.269, 5.749], [-5.379, 4.674, 5.866], [-12.871, 4.674, 5.866], [-0.854, 0.761, 6.08], [-8.346, 0.761, 6.08], [-2.949, 4.333, 5.652], [-10.44, 4.333, 5.652], [-7.282, 6.964, 5.895], [-14.774, 6.964, 5.895], [-5.329, 7.916, 6.366], [-12.821, 7.916, 6.366], [-1.972, 6.319, 6.51], [-9.464, 6.319, 6.51], [-6.381, 2.402, 7.571], [-13.873, 2.402, 7.571], [-3.147, 0.461, 7.842], [-10.638, 0.461, 7.842], [-1.123, 2.328, 7.797], [-8.614, 2.328, 7.797], [-5.659, 4.733, 8.411], [-13.15, 4.733, 8.411], [-7.144, 6.73, 7.961], [-14.635, 6.73, 7.961], [-2.994, 4.21, 7.813], [-10.485, 4.21, 7.813], [-5.216, 0.233, 8.463], [-12.707, 0.233, 8.463], [-1.9, 5.94, 8.602], [-9.391, 5.94, 8.602], [-0.283, 4.432, 9.211], [-7.775, 4.432, 9.211], [-4.551, 6.463, 9.43], [-12.043, 6.463, 9.43], [-0.748, 1.768, 10.277], [-8.483, 1.624, 10.305], [-5.01, 3.743, 10.454], [-12.814, 3.845, 10.403], [-3.52, 2.228, 10.953], [-10.747, 1.71, 11.126], [0.047, 8.021, 11.385], [-7.656, 7.844, 11.237], [-2.386, 3.952, 11.314], [-9.781, 3.615, 11.764], [-5.987, 1.264, 11.688], [-13.164, 1.239, 11.839], [-0.082, 3.548, 11.185], [-7.401, 3.415, 11.293], [-4.216, 5.671, 11.649], [-11.7, 5.364, 11.534], [-2.032, 7.136, 12.053], [-9.856, 7.906, 11.794], [-6.523, 5.68, 11.926], [-13.665, 6.182, 12.3], [-3.442, 1.769, 13.1], [-10.89, 1.713, 13.329], [-0.434, 0.984, 13.213], [-7.665, -0.041, 13.407], [-5.619, 1.032, 13.802], [-13.153, 1.777, 13.904], [-2.6, 3.771, 14.335], [-9.898, 3.762, 13.997], [-4.751, 7.206, 13.569], [-12.615, 7.789, 14.698], [-0.033, 3.854, 14.711], [-7.711, 3.585, 13.67], [-2.183, 7.983, 13.94], [-9.806, 7.838, 14.033], [-6.422, 5.405, 14.09], [-13.538, 5.571, 14.325], [-4.679, 4.289, 13.497], [-12.257, 4.028, 13.262], [-0.461, 6.608, 14.761], [-10.039, 5.81, 13.492], [-2.778, 10.608, 16.76], [-15.298, 9.253, 16.819], [-7.744, 10.588, 16.802], [-5.296, 9.271, 16.783], [-2.744, 7.922, 16.79], [-15.403, 6.582, 16.738], [-12.672, 10.586, 16.805], [-10.195, 9.25, 16.818], [-7.662, 7.91, 16.822], [-5.231, 6.581, 16.808], [-2.866, 13.316, 16.785], [-15.12, 11.906, 16.707], [-12.622, 7.9, 16.708], [-10.182, 6.537, 16.83], [-7.755, 13.306, 16.817], [-5.211, 11.937, 16.807], [-12.63, 13.255, 16.835], [-10.18, 11.926, 16.789], [-3.556, 11.95, 18.949], [-16.065, 10.622, 18.927], [-8.581, 11.95, 18.957], [-6.105, 10.614, 18.953], [-3.61, 9.256, 18.946], [-16.056, 7.902, 18.946], [-13.608, 11.936, 18.933], [-11.096, 10.585, 18.952], [-8.589, 9.256, 18.957], [-6.065, 7.909, 18.962], [-3.593, 6.581, 18.965], [-16.046, 13.275, 18.877], [-13.581, 9.232, 18.91], [-11.123, 7.893, 18.932], [-8.59, 6.57, 18.966], [-6.08, 13.292, 18.947], [-13.631, 6.574, 18.888], [-11.081, 13.284, 18.946], [-4.466, 13.292, 21.082], [-1.969, 11.946, 21.082], [-9.46, 13.292, 21.082], [-6.963, 11.946, 21.082], [-4.466, 10.6, 21.082], [-1.969, 9.253, 21.082], [-14.454, 13.292, 21.082], [-11.957, 11.946, 21.082], [-9.46, 10.6, 21.082], [-6.963, 9.253, 21.082], [-4.466, 7.907, 21.082], [-1.969, 6.561, 21.082], [-14.454, 10.6, 21.082], [-11.957, 9.253, 21.082], [-9.46, 7.907, 21.082], [-6.963, 6.561, 21.082], [-14.454, 7.907, 21.082], [-11.957, 6.561, 21.082], [-2.801, 10.6, 23.296], [-15.287, 9.253, 23.296], [-7.795, 10.6, 23.296], [-5.298, 9.253, 23.296], [-2.801, 7.907, 23.296], [-15.287, 6.56, 23.296], [-12.79, 10.6, 23.296], [-10.292, 9.253, 23.296], [-7.795, 7.907, 23.296], [-5.298, 6.56, 23.296], [-2.801, 13.292, 23.296], [-15.287, 11.946, 23.296], [-12.79, 7.907, 23.296], [-10.292, 6.56, 23.296], [-7.795, 13.292, 23.296], [-5.298, 11.946, 23.296], [-12.79, 13.292, 23.296], [-10.292, 11.946, 23.296]]}, "notes_on_the_results": {"warnings": ["The ceramic's top, from which the height is taken, is at its highest O, and 0.69 Å above the bare face's. Of the atoms in its outer 1 Å, 4 of 12 O have risen by 0.26 to 1.08 Å, 4 of 8 Bi have risen by 0.13 to 0.36 Å and 3 of 12 O have sunk by 0.13 to 0.50 Å. The rest have kept their heights within 0.1 Å."]}, "run_times": ["search of a film's placings with PET-MAD (152 atoms): 253 s on 16 vCPUs (AMD EPYC).", "r²SCAN+rVV10 relaxation of a slab, 6 runs (72 to 152 atoms): 59 to 2,613 s each on 16 vCPUs (AMD EPYC, Intel Xeon).", "r²SCAN+rVV10 levels of a slab (152 atoms): 214 s on 16 vCPUs (Intel Xeon)."]}